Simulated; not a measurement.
{"formula": "Li2ZnSnSe4", "space_group": "Pc", "property": "surface energy and band edges", "of": {"face": "(0 3 2)", "terminations": ["Li0.5Zn0.5Se (out of Li2ZnSnSe4), with LiZnSnSe3 (out of Li2ZnSnSe4) at 2.01 Å and Li2ZnSnSe4 at 4.07 Å beneath it as cut", "LiSe (out of Li2ZnSnSe4), with Li1.5Zn0.5SnSe3 (out of Li2ZnSnSe4) at 2.08 Å and Li2ZnSnSe4 at 4.12 Å beneath it as cut"]}, "method": {"name": "r²SCAN on a slab", "program": "dft"}, "notes": ["The cut isn't flat, but goes round some atoms.", "The cut breaks 5.2 Li–Se (2.54 to 2.59 Å) and 3.1 Zn–Se (2.46 to 2.47 Å) bonds per nm², for the two new faces together.", "The slab's two sides differ, so its energy and stress are their means, and any pair of numbers is in the order of the terminations.", "The slab is bare and stoichiometric. A learned potential (PET-OMat) chose its cut.", "The values leave out spin–orbit coupling.", "The remaining notes are on the crystal's structure and ground state.", "The gap in r²SCAN is typically 20 to 30% too narrow, by our tests."], "caution": "Some of these results are doubtful; see the notes after them.", "values": {"mean_surface_energy_J_per_m2": null, "ionisation_energy_eV": null, "electron_affinity_eV": null}, "structure": {"cell": {"a": 6.732, "b": 7.068, "c": 10.738, "beta": 128.78}, "sites": [["Li", "2a", 0, 0.1598, 0], ["Li", "2a", 0.2534, 0.335, 0.755], ["Zn", "2a", 0.7475, 0.3249, 0.2509], ["Sn", "2a", 0.4995, 0.1729, 0.5028], ["Se", "2a", 0.1166, 0.1822, 0.4982], ["Se", "2a", 0.382, 0.3277, 0.2515], ["Se", "2a", 0.6275, 0.1673, 0.0086], ["Se", "2a", 0.8689, 0.3455, 0.7507]], "relaxed_in": "r²SCAN", "starting_structure": "a measured one from the Crystallography Open Database", "slab": {"atoms": 128, "thickness_A": 16.4, "surface_cell": {"a": 6.73, "b": 28.82, "gamma": 90.0}}}, "ground_state": {"method": "r²SCAN", "program": "dft", "energy_above_hull_meV_per_atom": 0, "magnetic_order": "none"}, "notes_on_the_results": {"notes": ["As cut, the slab has an electric field inside, from a polar cut or from charge that passes between its sides, and it wasn't relaxed. Another termination of this face needn't have one. Such a field tilts a slab's levels, and makes its energy depend on its thickness. So its figures are unreliable, and none is given as a value."], "on_the_method": {"known_error": "None applies, since it gives no value."}}, "run_times": {"this_property": ["The learned potential PET-OMat, first guess at the structure, which DFT may not use (16 atoms): 8 s on 4 vCPUs (Intel Xeon).", "The learned potential PET-OMat, screening and relaxations of candidate slabs, 5 runs (at most 128 atoms): from 68 s (1 face) to 17 min (16 faces) on 16 vCPUs, summing to 23 min.", "r²SCAN relaxation in a fixed cell (32 atoms, 6 k-points, cell with vacuum, 4 steps): 3.4 min on 4 vCPUs (AMD EPYC 7R43).", "r²SCAN relaxation in a fixed cell (48 atoms, 6 k-points, cell with vacuum, 5 steps): 17 s on 16 vCPUs (AMD EPYC).", "r²SCAN single point, 7 runs: from 16 s (16 atoms, 36 k-points) to 53 s (32 atoms, 9 k-points, cell with vacuum) on 4 vCPUs, summing to 3.7 min.", "r²SCAN single point, 14 runs: from 18 s (48 atoms, 6 k-points, cell with vacuum) to 3.6 min (48 atoms, 48 k-points, cell with vacuum) on 16 vCPUs, summing to 22 min.", "r²SCAN single point with band energies (48 atoms, 9 k-points, bands at 20 k-points, cell with vacuum): 2.2 min on 16 vCPUs (Intel Xeon).", "r²SCAN single point with band energies, 2 runs (16 atoms, bands at 1 k-point): 22 s (3×3×3 k-mesh) and 37 s (36 k-points) on 4 vCPUs (Intel Xeon).", "HSE06 single point with band energies (16 atoms, 36 k-points, bands at 3 k-points): 1.9 min on 16 vCPUs (Intel Xeon).", "HSE06 single point (32 atoms, 4 k-points, cell with vacuum): 95 s on 16 vCPUs (Intel Xeon).", "Together these used 14 vCPU-hours.", "These runs were for 7 cuts of its faces together."]}}